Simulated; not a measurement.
{"series": "The ions of ZrF(OH)ₙ, in the gas", "what_changes": "the number of OH ligands, n", "about": "These values are gathered from the members' own records, and the series may have further members that aren't given here. A pair of members is compared in the methods that have both. The methods disagree on it if two put it in opposite orders, each by more than any stated margin, and it's otherwise too close to tell if one is within that margin. Signs are counted likewise. A percentage is null where the mean size is within the margin. Agreement between methods doesn't show that they're right.", "quantities": [{"quantity": "the vertical ionisation energy, in eV", "methods_and_checks": ["Single points in PySCF, in a triple-zeta basis with diffuse functions (quadruple zeta for CCSD(T)), on ωB97X-D3(BJ) structures, with a shared spin–orbit shift and, unless the value is vertical, zero-point energy. A member may never have been made. The check that follows covers only the members that are marked as within it. On 24 measured vertical ionisation energies of transition metals' compounds (d⁰ and d¹⁰ halides and oxides, metallocenes and two carbonyls), ωB97M-V is off by a mean of 0.22 eV (2.3%), which passes the limit of 5% that was set beforehand, as do its trends."], "members": [{"member": "ZrF", "note": "It's within the check. The methods disagree on the spin of ZrF: the quartet is lower in PBE0-D3(BJ) and r²SCAN-D4, by up to 0.18 eV. The relaxed ZrF is taken as the doublet in every method. In the reference determinant of B2GP-PLYP-D3(BJ), ZrF is a mixture of spins (⟨S²⟩ is 0.92, against 0.75 for a pure doublet), which makes B2GP-PLYP-D3(BJ) less sure.", "ωB97M-V": 6.75, "PBE0-D3(BJ)": 6.58, "r²SCAN-D4": 6.65, "B2GP-PLYP-D3(BJ)": 6.72, "CCSD(T)": 6.92}, {"member": "ZrF(OH)", "note": "The lowest state of ZrF(OH)⁺ at the neutral's structure differs from the neutral's by more than one electron's orbital, so a spectrum's first strong band may be another's. The singlet of ZrF(OH) lies too close to its triplet to be sure of its spin.", "ωB97M-V": 6.75, "PBE0-D3(BJ)": 6.93, "r²SCAN-D4": 6.96, "B2GP-PLYP-D3(BJ)": 6.87, "CCSD(T)": 6.94}, {"member": "ZrF(OH)2", "ωB97M-V": 7.01, "PBE0-D3(BJ)": 7.08, "r²SCAN-D4": 7.04, "B2GP-PLYP-D3(BJ)": 7.03, "CCSD(T)": 7.06}, {"member": "ZrF(OH)3", "ωB97M-V": 11.51, "PBE0-D3(BJ)": 11.01, "r²SCAN-D4": 10.63, "B2GP-PLYP-D3(BJ)": 11.4, "CCSD(T)": 11.63}], "agreement": {"margin": 0.05, "all methods": {"on_each_member's_sign": {"agree": 4, "disagree": 0}, "on_each_pair's_order": {"agree": 5, "disagree": 0, "too_close_to_tell": 1}}, "PBE0-D3(BJ) against ωB97M-V": {"on_each_member's_sign": {"agree": 4, "disagree": 0}, "on_each_pair's_order": {"agree": 5, "disagree": 0, "too_close_to_tell": 1}, "mean_difference": -0.105, "mean_absolute_difference_as_percent_of_the_mean_size": 2.9, "mean_absolute_difference_in_changes_between_members_as_percent_of_their_mean_size": 15.7}, "r²SCAN-D4 against ωB97M-V": {"on_each_member's_sign": {"agree": 4, "disagree": 0}, "on_each_pair's_order": {"agree": 5, "disagree": 0, "too_close_to_tell": 1}, "mean_difference": -0.185, "mean_absolute_difference_as_percent_of_the_mean_size": 3.8, "mean_absolute_difference_in_changes_between_members_as_percent_of_their_mean_size": 23.4}, "B2GP-PLYP-D3(BJ) against ωB97M-V": {"on_each_member's_sign": {"agree": 4, "disagree": 0}, "on_each_pair's_order": {"agree": 5, "disagree": 0, "too_close_to_tell": 1}, "mean_difference": 0.0, "mean_absolute_difference_as_percent_of_the_mean_size": 0.9, "mean_absolute_difference_in_changes_between_members_as_percent_of_their_mean_size": 5.1}, "CCSD(T) against ωB97M-V": {"on_each_member's_sign": {"agree": 4, "disagree": 0}, "on_each_pair's_order": {"agree": 5, "disagree": 0, "too_close_to_tell": 1}, "mean_difference": 0.133, "mean_absolute_difference_as_percent_of_the_mean_size": 1.7, "mean_absolute_difference_in_changes_between_members_as_percent_of_their_mean_size": 3.2}}}, {"quantity": "the adiabatic ionisation energy, in eV", "methods_and_checks": ["Single points in PySCF, in a triple-zeta basis with diffuse functions (quadruple zeta for CCSD(T)), on ωB97X-D3(BJ) structures, with a shared spin–orbit shift and, unless the value is vertical, zero-point energy. A member may never have been made. Each ion has the lowest form that any start reached. Other isomers weren't searched for, and may lie lower. The check that follows covers only the members that are marked as within it. On 23 measured adiabatic ionisation energies of transition metals' compounds (small oxides, carbonyls, Cp compounds and three monofluorides), ωB97M-V is off by a mean of 0.22 eV (2.9%), which passes the limit of 5% that was set beforehand, as do its trends."], "members": [{"member": "ZrF", "note": "The methods disagree on the spin of ZrF: the quartet is lower in PBE0-D3(BJ) and r²SCAN-D4, by up to 0.18 eV. The relaxed ZrF is taken as the doublet in every method. In the reference determinant of B2GP-PLYP-D3(BJ), ZrF is a mixture of spins (⟨S²⟩ is 0.92, against 0.75 for a pure doublet), which makes B2GP-PLYP-D3(BJ) less sure.", "ωB97M-V": 6.77, "PBE0-D3(BJ)": 6.55, "r²SCAN-D4": 6.65, "B2GP-PLYP-D3(BJ)": 6.7, "CCSD(T)": 6.9}, {"member": "ZrF(OH)", "note": "The singlet of ZrF(OH) lies too close to its triplet to be sure of its spin.", "ωB97M-V": 6.58, "PBE0-D3(BJ)": 6.67, "r²SCAN-D4": 6.65, "B2GP-PLYP-D3(BJ)": 6.66, "CCSD(T)": 6.68}, {"member": "ZrF(OH)2", "ωB97M-V": 6.79, "PBE0-D3(BJ)": 6.8, "r²SCAN-D4": 6.79, "B2GP-PLYP-D3(BJ)": 6.83, "CCSD(T)": 6.86}, {"member": "ZrF(OH)3", "ωB97M-V": 10.79, "PBE0-D3(BJ)": 10.55, "r²SCAN-D4": 10.4, "B2GP-PLYP-D3(BJ)": 10.88, "CCSD(T)": 10.97}], "agreement": {"margin": 0.05, "all methods": {"on_each_member's_sign": {"agree": 4, "disagree": 0}, "on_each_pair's_order": {"agree": 4, "disagree": 1, "too_close_to_tell": 1}}, "PBE0-D3(BJ) against ωB97M-V": {"on_each_member's_sign": {"agree": 4, "disagree": 0}, "on_each_pair's_order": {"agree": 4, "disagree": 1, "too_close_to_tell": 1}, "mean_difference": -0.09, "mean_absolute_difference_as_percent_of_the_mean_size": 1.8, "mean_absolute_difference_in_changes_between_members_as_percent_of_their_mean_size": 9.6}, "r²SCAN-D4 against ωB97M-V": {"on_each_member's_sign": {"agree": 4, "disagree": 0}, "on_each_pair's_order": {"agree": 4, "disagree": 0, "too_close_to_tell": 2}, "mean_difference": -0.11, "mean_absolute_difference_as_percent_of_the_mean_size": 1.9, "mean_absolute_difference_in_changes_between_members_as_percent_of_their_mean_size": 11.9}, "B2GP-PLYP-D3(BJ) against ωB97M-V": {"on_each_member's_sign": {"agree": 4, "disagree": 0}, "on_each_pair's_order": {"agree": 4, "disagree": 0, "too_close_to_tell": 2}, "mean_difference": 0.035, "mean_absolute_difference_as_percent_of_the_mean_size": 0.9, "mean_absolute_difference_in_changes_between_members_as_percent_of_their_mean_size": 4.1}, "CCSD(T) against ωB97M-V": {"on_each_member's_sign": {"agree": 4, "disagree": 0}, "on_each_pair's_order": {"agree": 5, "disagree": 0, "too_close_to_tell": 1}, "mean_difference": 0.12, "mean_absolute_difference_as_percent_of_the_mean_size": 1.6, "mean_absolute_difference_in_changes_between_members_as_percent_of_their_mean_size": 2.8}}}, {"quantity": "the adiabatic electron affinity, in eV", "methods_and_checks": ["Single points in PySCF, in a triple-zeta basis with diffuse functions (quadruple zeta for CCSD(T)), on ωB97X-D3(BJ) structures, with a shared spin–orbit shift and, unless the value is vertical, zero-point energy. A member may never have been made. Each ion has the lowest form that any start reached. Other isomers weren't searched for, and may lie lower. The check that follows covers only the members that are marked as within it. On 36 measured adiabatic electron affinities of transition metals' compounds (mostly oxides and carbonyls, with only two halides), ωB97M-V is off by a mean of 0.20 eV (9.8%), which passes the limit of 12% that was set beforehand, as do its trends."], "members": [{"member": "ZrF", "note": "The methods disagree on the spin of ZrF: the quartet is lower in PBE0-D3(BJ) and r²SCAN-D4, by up to 0.18 eV. The relaxed ZrF is taken as the doublet in every method. In the reference determinant of B2GP-PLYP-D3(BJ), ZrF is a mixture of spins (⟨S²⟩ is 0.92, against 0.75 for a pure doublet), which makes B2GP-PLYP-D3(BJ) less sure. Its own record has more doubts.", "ωB97M-V": 0.78, "PBE0-D3(BJ)": 0.99, "r²SCAN-D4": 0.85, "B2GP-PLYP-D3(BJ)": 0.71, "CCSD(T)": 0.78}, {"member": "ZrF(OH)", "note": "The singlet of ZrF(OH) lies too close to its triplet to be sure of its spin.", "ωB97M-V": 0.88, "PBE0-D3(BJ)": 0.67, "r²SCAN-D4": 0.65, "B2GP-PLYP-D3(BJ)": 0.83, "CCSD(T)": 0.96}, {"member": "ZrF(OH)2", "ωB97M-V": 0.46, "PBE0-D3(BJ)": 0.41, "r²SCAN-D4": 0.37, "B2GP-PLYP-D3(BJ)": 0.5, "CCSD(T)": 0.6}, {"member": "ZrF(OH)3", "note": "The lowest form found of ZrF(OH)3⁻ doesn't hold its electron in ωB97M-V."}], "agreement": {"margin": 0.05, "all methods": {"on_each_member's_sign": {"agree": 3, "disagree": 0}, "on_each_pair's_order": {"agree": 2, "disagree": 1}}, "PBE0-D3(BJ) against ωB97M-V": {"on_each_member's_sign": {"agree": 3, "disagree": 0}, "on_each_pair's_order": {"agree": 2, "disagree": 1}, "mean_difference": -0.0167, "mean_absolute_difference_as_percent_of_the_mean_size": 22.2, "mean_absolute_difference_in_changes_between_members_as_percent_of_their_mean_size": 100.0}, "r²SCAN-D4 against ωB97M-V": {"on_each_member's_sign": {"agree": 3, "disagree": 0}, "on_each_pair's_order": {"agree": 2, "disagree": 1}, "mean_difference": -0.0833, "mean_absolute_difference_as_percent_of_the_mean_size": 18.4, "mean_absolute_difference_in_changes_between_members_as_percent_of_their_mean_size": 71.4}, "B2GP-PLYP-D3(BJ) against ωB97M-V": {"on_each_member's_sign": {"agree": 3, "disagree": 0}, "on_each_pair's_order": {"agree": 3, "disagree": 0}, "mean_difference": -0.0267, "mean_absolute_difference_as_percent_of_the_mean_size": 7.5, "mean_absolute_difference_in_changes_between_members_as_percent_of_their_mean_size": 26.2}, "CCSD(T) against ωB97M-V": {"on_each_member's_sign": {"agree": 3, "disagree": 0}, "on_each_pair's_order": {"agree": 3, "disagree": 0}, "mean_difference": 0.0733, "mean_absolute_difference_as_percent_of_the_mean_size": 10.4, "mean_absolute_difference_in_changes_between_members_as_percent_of_their_mean_size": 33.3}}}, {"quantity": "the peak of the total cross section for ionisation by electrons, in Å²", "methods_and_checks": ["The binary-encounter-Bethe (BEB) model, on PySCF's Hartree–Fock orbitals with its threshold moved to DFT's ionisation energy, or on G₀W₀'s levels from ωB97X-D3(BJ). Both have core potentials beyond Ne. On 1 measured peak cross section of a transition metal's compound, BEB on Hartree–Fock's levels is off by 0.30 Å² (2.0%), but that is too few to judge."], "members": [{"member": "ZrF", "note": "The methods disagree on the spin of ZrF: the quartet is lower in PBE0-D3(BJ) and r²SCAN-D4, by up to 0.18 eV. The relaxed ZrF is taken as the doublet in every method. In the reference determinant of B2GP-PLYP-D3(BJ), ZrF is a mixture of spins (⟨S²⟩ is 0.92, against 0.75 for a pure doublet), which makes B2GP-PLYP-D3(BJ) less sure.", "BEB on Hartree–Fock's levels": 6.51, "BEB on G₀W₀'s levels": 7.52}, {"member": "ZrF(OH)", "note": "The singlet of ZrF(OH) lies too close to its triplet to be sure of its spin.", "BEB on Hartree–Fock's levels": 7.47, "BEB on G₀W₀'s levels": 8.82}, {"member": "ZrF(OH)2", "BEB on Hartree–Fock's levels": 8.64, "BEB on G₀W₀'s levels": 10.2}, {"member": "ZrF(OH)3", "BEB on Hartree–Fock's levels": 9.79, "BEB on G₀W₀'s levels": 11.7}], "agreement": {"BEB on G₀W₀'s levels against BEB on Hartree–Fock's levels": {"on_each_member's_sign": {"agree": 4, "disagree": 0}, "on_each_pair's_order": {"agree": 6, "disagree": 0}, "mean_difference": 1.46, "mean_absolute_difference_as_percent_of_the_mean_size": 18.0, "mean_absolute_difference_in_changes_between_members_as_percent_of_their_mean_size": 26.4}}}, {"quantity": "the mean static electronic polarisability, in Å³", "methods_and_checks": ["ωB97M-V without its VV10 term, in PySCF, with all electrons in x2c-TZVPPall and diffuse functions. The polarisability is the electronic part alone, from the dipole in small static fields. The check that follows covers only the members that are marked as within it. On 16 measured polarisabilities (of hydrides, halides, three metallocenes and OsO4), ωB97M-V is off by a mean of 0.31 Å³ (3.6%), which passes the limit of 6% that was set beforehand, as do its trends."], "members": [{"member": "ZrF", "note": "The methods disagree on the spin of ZrF: the quartet is lower in PBE0-D3(BJ) and r²SCAN-D4, by up to 0.18 eV. The relaxed ZrF is taken as the doublet in every method. In the reference determinant of B2GP-PLYP-D3(BJ), ZrF is a mixture of spins (⟨S²⟩ is 0.92, against 0.75 for a pure doublet), which makes B2GP-PLYP-D3(BJ) less sure.", "ωB97M-V": 15.3}, {"member": "ZrF(OH)", "note": "The singlet of ZrF(OH) lies too close to its triplet to be sure of its spin.", "ωB97M-V": 12.6}, {"member": "ZrF(OH)2", "ωB97M-V": 8.53}, {"member": "ZrF(OH)3", "ωB97M-V": 7.56}]}]}